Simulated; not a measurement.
{"formula": "LaMgPt4Ga2", "space_group": "R-3m", "property": "orbital make-up of the electronic states", "method": {"name": "r²SCAN, with Löwdin's projections of the states", "program": "our DFT code", "known_error": "In our tests on 61 crystals, our DFT code and VASP agreed within 0.05 eV on a centre and 1 point on a share nine times in ten, but another choice of orbitals often changes a share by 10 to 60% of itself, and typically moves a centre by 0.1 eV, or by 0.3 for an early metal's d and 0.7 for a metal's p."}, "notes": ["Our DFT code projects the states on free atoms' orbitals, made orthogonal by Löwdin's method, and our own script averages over energy, so counts and shares are approximate.", "A shell's centre is the mean energy of the middle 80% of its filled states, over all its element's atoms, and its marks are the means around their 10% and 90% points. Its count includes its share of the bonds, so a formally empty shell has one too.", "Energies are from the Fermi level, and states are counted down to −12 eV, or −17 for La 5d, Ga 4s and Ga 4p. A shell may have gaps between its marks, so its centre is a mean and needn't be a level. Weight in a distant band can pull a mark far out, and the centre too.", "Densities of states are of both spins, and are converged to about 5%, except beside narrow peaks and in dips. Those at the Fermi level are averaged over about 0.1 eV, so beside a steep edge they take in its tail.", "The rest of the states lies in shells that aren't named, such as most elements' outer s, or in no orbital, as between the atoms. Most metals' empty p shells aren't projected on, so their neighbours' counts and shares take in part of that weight.", "The d shell of La is wide enough to take in part of the neighbours' states, so its weight in the filled states and at the Fermi level can be too high.", "The f shell of La is empty in the free atom, so its count is mixed in from other states, and its weight in the filled states and at the Fermi level depends much on the projection.", "These states are calculated without spin–orbit coupling, which would split Pt 5d."], "values": {"filled_shells": {"La 5d": {"electrons_per_atom": 2.0, "centre_eV": -2.43, "lower_mark_eV": -6.1, "upper_mark_eV": -0.4}, "La 4f": {"electrons_per_atom": 0.2, "centre_eV": -1.89, "lower_mark_eV": -4.4, "upper_mark_eV": -0.3}, "Pt 5d": {"electrons_per_atom": 9.1, "centre_eV": -3.48, "lower_mark_eV": -5.3, "upper_mark_eV": -1.9}, "Ga 4s": {"electrons_per_atom": 1.2, "centre_eV": -7.31, "lower_mark_eV": -9.3, "upper_mark_eV": -1.9}, "Ga 4p": {"electrons_per_atom": 2.4, "centre_eV": -3.93, "lower_mark_eV": -7.0, "upper_mark_eV": -0.6}}, "states_at_the_fermi_level_per_eV_per_atom": 0.36, "mean_states_per_eV_per_atom_in_ranges_from_the_fermi_level": {"−1.5 to 0 eV": 0.4, "−0.3 to 0 eV": 0.33, "0 to 0.3 eV": 0.36, "0 to 1.5 eV": 0.38}, "shares_at_the_fermi_level_percent": {"Pt 5d": 26, "Ga 4p": 25, "La 5d": 18, "Ga 4s": 4, "La 4f": 3, "the rest": 24}, "states_at_the_fermi_level_per_eV_per_atom_of_its_element": {"La 5d": 0.54, "La 4f": 0.08, "Pt 5d": 0.19, "Ga 4s": 0.06, "Ga 4p": 0.36}}, "structure": {"cell": {"a": 4.311, "c": 26.73}, "sites": [["La", "3a", 0, 0, 0], ["Mg", "3b", 0, 0, 0.5], ["Pt", "6c", 0, 0, 0.1334], ["Pt", "6c", 0, 0, 0.4041], ["Ga", "6c", 0, 0, 0.2382]], "relaxed_in": "r²SCAN", "starting_structure": "a calculated one from the Alexandria database"}, "ground_state": {"method": "r²SCAN", "program": "our DFT code", "energy_above_hull_meV_per_atom": 66, "magnetic_order": "none"}, "notes_on_the_results": {"notes": ["Within 1.5 eV of the Fermi level the density of states, per eV and atom and averaged over about 0.1 eV, is highest (0.70) at the lower end of that range. Within 1.5 eV of the Fermi level it is lowest (0.27) at +0.50 eV."]}, "run_times": {"this_property": ["Our DFT code, r²SCAN single point with density of states (8 atoms, 10×10×10 k-mesh, 18×18×18 k-mesh for the density of states): 28 s on 16 vCPUs (AMD EPYC)."]}}